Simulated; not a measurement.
{"formula": "ScTi3Ga4", "space_group": "Pmma", "property": "relaxed structure and formation energy", "method": {"name": "r²SCAN", "program": "dft", "known_error": "On alloys and other crystals with few anions or none in our tests, it missed measured formation enthalpies by 0.05 eV per atom and volumes by 1.5% on average. Its competing phases and elements may have used any of our builds. Put on one zero, their energies agreed within 0.13 meV per atom in nine of ten, but about one magnetic run in fifty ended in another state."}, "notes": ["A learned potential took the relaxation's first steps, and DFT finished it. No distortion of lower symmetry was looked for, except any that an order of spins or orbitals brings, so the crystal may be unstable against one.", "The hull is built from a list of measured and predicted phases of these elements, in the same method. Most of those were relaxed by a learned potential and then loosely by DFT, which in a few left the potential's cell as it was.", "In our tests the cohesive energies of 22 transition metals missed by 0.4 eV per atom on average, and a compound carries its elements' errors in proportion.", "The states at the Fermi level are averaged over about 0.1 eV.", "A label such as Ti1 counts that element's sites, in the structure's order.", "The formation energy is relative to hcp Sc (ferromagnetic in r²SCAN, unlike the real metal; the moments lower that metal by about 40 meV per Sc atom), ω-Ti (lower in r²SCAN than its usual form) and α-Ga.", "Our list of phases has no other structure of this formula, so none was compared.", "r²SCAN can give a metal moments that are too large, or that the real one lacks, and can choose the wrong order."], "caution": "Some of these results are doubtful; see the notes after them.", "values": {"formation_energy_eV_per_atom": -0.501, "energy_above_hull_meV_per_atom": 65, "cohesive_energy_eV_per_atom": 4.18, "band_gap_eV": 0.0, "states_at_fermi_level_per_eV_per_atom": 0.47, "unenhanced_sommerfeld_coefficient_mJ_per_K2_per_mol_of_atoms": 1.11, "density_g_per_cm3": 5.95, "volume_Å3_per_atom": 16.3, "magnetic_order": "ferromagnetic", "kind_of_order_is_decided_in_this_method": false, "net_moment_μB_per_formula_unit": 2.26, "dimensions_of_bonding": 3, "is_polar": false, "nearest_neighbours_Å": {"Ga–Ga": 2.78, "Ti–Ga": 2.78, "Sc–Ga": 2.86}, "neighbours": {"Sc": "8 Ga (4 at 2.86 and 4 at 2.87 Å) and 4 Ti (2 at 2.87 and 2 at 2.89 Å) [cuboctahedron]", "Ti1": "8 Ga at 2.81 Å, 2 Ti at 2.83 Å and 2 Sc at 2.89 Å [cuboctahedron]", "Ti2": "8 Ga (2 at 2.82, 4 at 2.86 and 2 at 2.90 Å), 2 Sc at 2.87 Å and 2 Ti at 2.89 Å [anticuboctahedron]", "Ti3": "8 Ga (2 at 2.78, 4 at 2.82 and 2 at 2.83 Å) and 4 Ti (2 at 2.83 and 2 at 2.89 Å) [anticuboctahedron]", "Ga1": "4 Ga (1 at 2.78, 2 at 2.84 and 1 at 3.00 Å), 6 Ti (2 at 2.81, 2 at 2.82 and 2 at 2.86 Å) and 2 Sc at 2.86 Å [cuboctahedron]", "Ga2": "6 Ti at 2.78 to 2.90 Å, 4 Ga (1 at 2.78, 2 at 2.84 and 1 at 2.99 Å) and 2 Sc at 2.87 Å [anticuboctahedron]"}, "lowest_mixture_of_other_formulas": [{"formula": "TiGa", "space_group": "P4/mmm", "share_of_atoms": 0.75, "formation_energy_eV_per_atom": -0.527, "structure_is_from": "the Materials Project"}, {"formula": "ScGa", "space_group": "Cmcm", "share_of_atoms": 0.25, "formation_energy_eV_per_atom": -0.683, "structure_is_from": "the Materials Project"}], "energy_above_that_mixture_meV_per_atom": 65}, "structure": {"cell": {"a": 9.262, "b": 5.777, "c": 4.875}, "sites": [["Sc", "2a", 0, 0, 0], ["Ti", "2b", 0, 0.5, 0], ["Ti", "2e", 0.25, 0, 0.3494], ["Ti", "2f", 0.25, 0.5, 0.3325], ["Ga", "4h", 0, 0.2597, 0.5], ["Ga", "4k", 0.25, 0.259, 0.8387]], "relaxed_in": "r²SCAN", "before_relaxation": {"source": "a calculated one from the Alexandria database", "space_group": "Pmma", "cell": {"a": 9.279, "b": 5.856, "c": 4.858}, "sites": [["Sc", "2a", 0, 0, 0], ["Ti", "2b", 0, 0.5, 0], ["Ti", "2e", 0.25, 0, 0.357], ["Ti", "2f", 0.25, 0.5, 0.3377], ["Ga", "4h", 0, 0.2594, 0.5], ["Ga", "4k", 0.25, 0.259, 0.8458]]}}, "notes_on_the_results": {"notes": ["The magnetic order is undecided, since the lowest states are too close to rank with confidence."]}, "run_times": {"relaxation_and_ground_state": ["The learned potential PET-MAD, first guess at the structure, which DFT may not use (16 atoms): 11 s on 4 vCPUs (Intel Xeon).", "r²SCAN single point, 2 runs (16 atoms): 23 s (36 k-points, spin-polarised) and 27 s (180 k-points, light settings) on 4 vCPUs (Intel Xeon).", "r²SCAN single point, 28 runs (spin-polarised): from 14 s (16 atoms, 180 k-points, light settings) to 2.6 min (32 atoms, 96 k-points, light settings) on 16 vCPUs, summing to 22 min.", "r²SCAN relaxation, 3 runs (spin-polarised): from 23 s (16 atoms, 144 k-points, 5 steps) to 61 s (32 atoms, 72 k-points, 4 steps) on 16 vCPUs (Intel Xeon), summing to 1.8 min.", "r²SCAN single point with band energies (16 atoms, 336 k-points, bands at 170 k-points, spin-polarised): 57 s on 16 vCPUs (Intel Xeon).", "Together these used 6.8 vCPU-hours."]}}